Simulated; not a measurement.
{"material": "amorphous SiO₂/largely crystalline HfO₂ with an oxide layer of 75% Pm and 25% Pb", "family": "dipole layers between amorphous silica and largely crystalline hafnia", "design": {"dopant": "Pm", "codopant": "Pb", "share": 25}, "added_cations_1e14_per_cm2": {"Pb": 1.81, "Pm": 5.44}, "method": "Learned potentials made this structure. NEP89 quenched the two films, and PET-MAD relaxed them, and then, with every mass set to 25 u, melted the middle of the stack at 5000 K, held it at 3200 K for 4.5 ps, cooled it to 1400 K in 9 ps and then to 100 K, and relaxed it. r²SCAN in our DFT code at 500 eV (PAW, Γ point, dipole correction) then relaxed it for up to 12 steps, towards 0.12 eV/Å. Atoms tagged 0 stayed where the potentials put them, and those tagged 2 moved as one body. The undoped stacks' and crystalline oxides' values were calculated beforehand in our DFT code, with the same PAW files. A threshold shift is the vacuum step of a blank, which is the same stack with a layer of HfO₂, less this stack's. The learned potential is poor for open 4f shells, so it melted La in place of Pm, and only the DFT relaxation tells the two apart. There Pm is trivalent, with its 4f electrons held in the core, so their levels are left out of the gap.", "check_against_measurements": "This method missed its check: for six elements, differences between mean shifts were 0.32 V off, where 0.25 was allowed and predicting no change gives 0.44. That supports a large change's direction, and not its size. The other quantities are unchecked. No measured shift was compared for Pb. No measured shift was compared for Pm.", "limits": "There is no silicon channel, gate metal or fixed charge, and the layer was put at the interface by hand. The potentials have no explicit long-range electrostatics. PET-MAD's energies favour large dipoles more than r²SCAN's do, so it probably exaggerates differences between layers. The slab's free faces can set its gap. The melt's height is fixed by an assumed volume for each oxide, which the added thickness mostly repeats.", "note": "This is one small glass. Its step scatters from glass to glass by 0.6 to 1.2 V, depending on the layer, so only the mean of many is a prediction. A state's shares are as our DFT code divides it among the atoms, and another division would give other shares.", "caution": "Some of these results are doubtful; see the notes after them.", "zero_of_the_shifts": "The blank only adds HfO₂ to HfO₂, which should shift nothing, yet its vacuum step lies 0.26 ± 0.05 V from that of the stack with no layer, for an unknown cause. So the zero of these shifts is unsure by about that much, and those from the blank were mostly more negative than the measured ones.", "threshold_shift_of_all_cells_V": {"mean": -0.621, "standard_error": 0.069, "cells": 128, "mean_from_the_stack_with_no_layer": -0.356}, "r2SCAN": {"vacuum_step_hafnia_less_silica_eV": 0.224, "slab_gap_eV": 3.787, "highest_filled_state_shares": {"O": 0.85, "Si": 0.01, "Hf": 0.03, "Pm": 0.01, "Pb": 0.1}, "lowest_empty_state_shares": {"O": 0.71, "Si": 0.23, "Hf": 0.0, "Pm": 0.04, "Pb": 0.02}, "threshold_shift_V": -1.174, "largest_force_left_eV_per_angstrom": 0.12, "dopants": {"Pb": {"effective_coordination_number": 4.19, "oxygen_bond_angstrom": 2.435, "share_of_its_oxygens_on_Si": 0.33, "share_of_its_oxygens_on_Hf": 0.78}, "Pm": {"effective_coordination_number": 5.05, "oxygen_bond_angstrom": 2.328, "share_of_its_oxygens_on_Si": 0.33, "share_of_its_oxygens_on_Hf": 0.7}}, "Si_O_Si_bridges": 44, "oxygens_on_one_Si": 8, "O_O_bonds": 0}, "structure_from_the_learned_potentials": {"cell_angstrom": [10.5, 10.5, 29.0], "elements": "O O O O Si O O Si O O O Si O O Si O O Si O O O O O O O O O O Si O Si O Si O O Si O Si O O O O Si O Si O O Si O O Si Si Si O O Si O O O O O Si Si O Si Si O Si Si Si O O O O O O O O O O Hf Hf Hf Hf Hf O Hf O O Hf Hf O O O O O O O O Hf O O O Hf Hf O Hf O O Hf Hf O Hf O O Hf O O O O O O Hf O O Hf Hf Hf O O Hf Hf Hf O Hf O O O O O O O O O Pm O O O O O Pm O Pm O Pm Pm Pm O Pb O Pb O O", "tags": "0100001010110000100011001011011001110111011010101010100011111110001101102121212122212111221212222211221212211112222121111221121121112222111112211111111111111111111", "positions_angstrom": [[1.927, 1.31, 7.44], [9.036, 1.238, 15.157], [3.949, 4.829, 5.669], [0.362, 1.265, 5.319], [1.901, 1.433, 5.807], [4.692, 8.739, 5.185], [3.37, 6.78, 11.895], [2.369, 4.428, 5.799], [3.616, 2.081, 13.589], [0.579, 6.617, 7.243], [7.726, 9.084, 12.471], [3.09, 5.11, 12.169], [9.398, 4.539, 7.02], [5.057, 4.369, 7.87], [8.849, 8.543, 5.864], [2.846, 0.21, 5.293], [9.473, 0.398, 11.488], [0.757, 1.27, 8.556], [10.086, 7.746, 5.143], [2.122, 8.178, 5.664], [6.882, 0.75, 11.166], [6.669, 6.77, 11.786], [7.41, 8.107, 5.232], [7.438, 3.297, 8.245], [5.476, 2.554, 9.916], [5.612, 6.641, 6.478], [4.755, 6.12, 9.899], [2.063, 7.352, 9.824], [5.364, 5.053, 6.439], [0.504, 6.392, 11.875], [3.166, 0.845, 12.676], [6.166, 9.104, 7.303], [8.04, 3.655, 6.768], [4.521, 4.471, 12.506], [0.155, 4.986, 9.354], [8.558, 8.043, 9.014], [9.86, 1.13, 7.752], [8.052, 10.069, 11.235], [4.184, 0.714, 11.374], [0.853, 2.561, 9.529], [2.357, 2.89, 5.245], [8.085, 9.416, 9.766], [6.338, 6.262, 10.309], [6.804, 4.389, 5.958], [0.843, 3.934, 10.419], [1.598, 4.3, 7.254], [0.789, 8.928, 11.581], [5.981, 8.136, 5.995], [9.639, 0.29, 20.201], [1.528, 5.65, 5.044], [5.403, 0.998, 10.392], [9.491, 1.085, 6.165], [6.062, 3.731, 8.987], [8.904, 10.156, 5.713], [3.611, 9.394, 7.491], [0.962, 7.053, 5.725], [2.271, 4.975, 13.577], [9.897, 7.591, 9.765], [7.274, 7.041, 9.225], [0.852, 0.034, 9.595], [2.327, 4.415, 10.886], [6.817, 7.762, 13.092], [3.601, 7.218, 10.317], [8.875, 8.168, 7.439], [4.966, 9.235, 8.382], [0.256, 5.11, 7.758], [4.483, 8.481, 9.75], [0.678, 7.492, 10.767], [3.306, 9.262, 5.891], [0.593, 10.478, 11.199], [5.384, 0.166, 9.037], [8.444, 2.309, 5.945], [2.592, 6.563, 23.894], [2.666, 2.475, 19.509], [2.588, 1.314, 23.897], [7.768, 0.184, 18.209], [6.089, 9.003, 23.952], [7.911, 2.723, 17.703], [4.336, 1.353, 21.942], [6.142, 5.292, 20.375], [9.59, 5.192, 22.422], [4.34, 2.606, 23.527], [0.841, 7.855, 23.524], [9.602, 9.575, 18.529], [7.838, 7.856, 23.524], [9.763, 9.528, 16.549], [0.969, 6.505, 19.76], [7.922, 5.572, 18.092], [7.839, 1.356, 21.942], [0.84, 2.605, 23.525], [7.663, 1.758, 19.545], [2.59, 9.004, 23.956], [0.583, 8.315, 19.033], [0.841, 4.077, 22.136], [0.836, 1.354, 21.94], [2.59, 3.754, 23.954], [9.588, 6.56, 23.894], [7.837, 6.605, 21.94], [6.372, 1.051, 15.506], [2.472, 9.355, 18.479], [6.088, 6.562, 23.894], [9.59, 3.751, 23.948], [2.582, 5.289, 20.272], [2.592, 10.442, 22.427], [7.701, 6.488, 19.83], [6.089, 1.313, 23.897], [6.089, 5.192, 22.423], [7.664, 7.222, 14.334], [9.594, 5.72, 20.267], [7.74, 2.727, 15.583], [0.7, 1.714, 19.686], [7.839, 9.328, 22.136], [6.09, 10.442, 22.427], [9.59, 9.0, 23.948], [6.09, 3.754, 23.951], [4.32, 1.329, 19.87], [4.337, 6.603, 21.937], [8.025, 3.307, 13.553], [4.393, 10.449, 18.285], [9.446, 2.858, 19.78], [6.746, 4.69, 10.154], [4.339, 4.076, 22.137], [4.339, 7.854, 23.524], [4.204, 5.892, 15.242], [0.551, 2.737, 17.798], [7.84, 2.606, 23.525], [6.266, 9.344, 18.615], [4.222, 3.988, 14.506], [4.34, 9.326, 22.138], [0.672, 5.43, 18.12], [9.454, 4.126, 17.97], [4.411, 6.268, 19.775], [9.591, 10.442, 22.425], [0.843, 9.328, 22.138], [2.59, 5.191, 22.424], [7.839, 4.078, 22.135], [4.581, 5.466, 18.003], [3.418, 2.897, 16.048], [2.83, 9.161, 16.474], [6.041, 3.932, 15.308], [2.944, 7.602, 19.252], [9.59, 1.31, 23.897], [0.839, 6.603, 21.94], [5.822, 2.525, 19.465], [7.824, 9.721, 15.367], [10.349, 3.689, 11.666], [5.418, 8.33, 13.621], [5.831, 7.696, 19.615], [6.114, 0.111, 20.31], [0.922, 0.257, 18.26], [6.318, 6.087, 16.364], [6.215, 8.589, 16.761], [3.329, 7.838, 14.417], [3.224, 10.072, 13.665], [2.641, 4.101, 17.815], [4.181, 0.674, 15.76], [8.141, 2.986, 11.599], [9.178, 4.149, 15.998], [0.54, 0.988, 15.99], [8.172, 8.288, 19.062], [10.402, 5.106, 13.629], [1.621, 0.904, 12.033], [2.618, 10.48, 20.285]]}, "structure_after_r2SCAN": {"cell_angstrom": [10.5, 10.5, 29.0], "elements": "O O O O Si O O Si O O O Si O O Si O O Si O O O O O O O O O O Si O Si O Si O O Si O Si O O O O Si O Si O O Si O O Si Si Si O O Si O O O O O Si Si O Si Si O Si Si Si O O O O O O O O O O Hf Hf Hf Hf Hf O Hf O O Hf Hf O O O O O O O O Hf O O O Hf Hf O Hf O O Hf Hf O Hf O O Hf O O O O O O Hf O O Hf Hf Hf O O Hf Hf Hf O Hf O O O O O O O O O Pm O O O O O Pm O Pm O Pm Pm Pm O Pb O Pb O O", "tags": "0100001010110000100011001011011001110111011010101010100011111110001101102121212122212111221212222211221212211112222121111221121121112222111112211111111111111111111", "positions_angstrom": [[1.927, 1.31, 7.44], [9.058, 1.289, 14.667], [3.949, 4.829, 5.669], [0.362, 1.265, 5.319], [1.901, 1.433, 5.807], [4.692, 8.739, 5.185], [3.36, 6.751, 11.826], [2.369, 4.428, 5.799], [3.674, 2.096, 13.423], [0.579, 6.617, 7.243], [7.724, 9.151, 12.439], [3.036, 5.079, 12.134], [9.398, 4.539, 7.02], [5.057, 4.369, 7.87], [8.849, 8.543, 5.864], [2.846, 0.21, 5.293], [9.466, 0.412, 11.379], [0.757, 1.27, 8.556], [10.086, 7.746, 5.143], [2.122, 8.178, 5.664], [6.894, 0.806, 11.095], [6.719, 6.808, 11.683], [7.41, 8.107, 5.232], [7.438, 3.297, 8.245], [5.435, 2.557, 9.874], [5.612, 6.641, 6.478], [4.78, 6.119, 9.82], [2.094, 7.391, 9.748], [5.364, 5.053, 6.439], [0.579, 6.342, 11.762], [3.15, 0.867, 12.56], [6.166, 9.104, 7.303], [8.04, 3.655, 6.768], [4.506, 4.469, 12.375], [0.131, 4.992, 9.339], [8.554, 8.019, 9.007], [9.86, 1.13, 7.752], [8.038, 10.098, 11.172], [4.144, 0.672, 11.25], [0.825, 2.574, 9.488], [2.357, 2.89, 5.245], [8.01, 9.376, 9.737], [6.356, 6.235, 10.253], [6.804, 4.389, 5.958], [0.814, 3.939, 10.406], [1.598, 4.3, 7.254], [0.795, 8.929, 11.553], [5.981, 8.136, 5.995], [9.748, 0.175, 19.714], [1.528, 5.65, 5.044], [5.394, 1.006, 10.339], [9.491, 1.085, 6.165], [6.056, 3.725, 8.985], [8.904, 10.156, 5.713], [3.611, 9.394, 7.491], [0.962, 7.053, 5.725], [2.264, 4.944, 13.548], [9.911, 7.626, 9.738], [7.315, 6.956, 9.145], [0.874, 0.014, 9.553], [2.315, 4.373, 10.828], [6.755, 7.807, 12.975], [3.618, 7.202, 10.269], [8.875, 8.168, 7.439], [4.966, 9.235, 8.382], [0.256, 5.11, 7.758], [4.518, 8.478, 9.746], [0.712, 7.49, 10.719], [3.306, 9.262, 5.891], [0.592, 10.472, 11.153], [5.405, 0.178, 8.984], [8.444, 2.309, 5.945], [2.731, 6.431, 23.41], [2.808, 2.386, 19.145], [2.727, 1.182, 23.413], [7.906, 0.126, 17.693], [6.228, 8.871, 23.469], [8.067, 2.699, 17.36], [4.476, 1.221, 21.459], [6.282, 5.258, 19.9], [9.729, 5.06, 21.939], [4.479, 2.474, 23.043], [0.98, 7.723, 23.041], [9.736, 9.49, 18.007], [7.978, 7.724, 23.04], [9.852, 9.513, 16.03], [1.127, 6.433, 19.292], [8.079, 5.532, 17.561], [7.978, 1.224, 21.458], [0.979, 2.473, 23.042], [7.869, 1.639, 19.154], [2.729, 8.872, 23.472], [0.703, 8.195, 18.469], [0.98, 3.945, 21.653], [0.975, 1.222, 21.457], [2.729, 3.623, 23.47], [9.728, 6.428, 23.411], [7.976, 6.473, 21.456], [6.441, 1.151, 15.061], [2.577, 9.264, 18.062], [6.227, 6.43, 23.411], [9.729, 3.619, 23.464], [2.7, 5.161, 19.78], [2.731, 10.31, 21.944], [7.848, 6.406, 19.309], [6.228, 1.181, 23.413], [6.229, 5.06, 21.94], [7.567, 7.272, 14.234], [9.728, 5.568, 19.725], [7.795, 2.785, 15.285], [0.864, 1.574, 19.267], [7.978, 9.197, 21.653], [6.229, 10.31, 21.943], [9.729, 8.868, 23.464], [6.229, 3.622, 23.468], [4.482, 1.271, 19.413], [4.477, 6.471, 21.454], [8.055, 3.618, 13.344], [4.507, 10.435, 17.82], [9.618, 2.757, 19.424], [6.76, 4.652, 10.164], [4.478, 3.944, 21.654], [4.478, 7.722, 23.041], [4.308, 5.979, 14.958], [0.689, 2.646, 17.454], [7.979, 2.474, 23.042], [6.398, 9.304, 18.125], [4.356, 4.026, 14.384], [4.479, 9.195, 21.654], [0.857, 5.365, 17.653], [9.63, 4.068, 17.667], [4.522, 6.152, 19.295], [9.73, 10.31, 21.941], [0.983, 9.196, 21.654], [2.729, 5.059, 21.941], [7.978, 3.946, 21.652], [4.563, 5.263, 17.586], [3.654, 2.797, 15.878], [2.988, 9.024, 16.112], [6.186, 4.098, 15.158], [3.056, 7.553, 18.952], [9.729, 1.178, 23.414], [0.978, 6.471, 21.456], [6.043, 2.425, 19.189], [7.875, 9.824, 14.994], [10.294, 3.653, 11.607], [5.331, 8.41, 13.325], [5.969, 7.403, 18.585], [6.22, -0.061, 19.841], [1.047, 0.16, 17.788], [6.239, 6.271, 16.173], [6.229, 8.788, 16.227], [3.313, 7.827, 14.156], [3.188, 10.096, 13.536], [2.69, 3.951, 17.529], [4.302, 0.625, 15.438], [8.197, 2.957, 11.449], [9.519, 3.955, 15.657], [0.578, 1.053, 15.498], [8.279, 8.27, 18.68], [10.17, 5.125, 13.667], [1.589, 0.95, 11.96], [2.741, 10.402, 19.821]]}, "notes_on_the_results": {"known_limit": "Where our DFT code holds a lanthanide's 4f shell in the core, it uses pslibrary's PAW files with an added f projector. That projector was set by agreement with VASP, so a repeat in VASP isn't wholly independent. "}, "run_times": ["melt and quench of 2 cells with the learned potential PET-MAD, 64 runs (163 atoms): 2,333 to 4,987 s each on 4 vCPUs (AMD EPYC, Intel Xeon).", "r²SCAN relaxation in our DFT code, 128 runs (163 atoms): 156 to 1,598 s each on 16 vCPUs (AMD EPYC, Intel Xeon).", "HSE06 single point in our DFT code, 4 runs (163 atoms): 1,265 to 1,348 s each on 16 vCPUs (AMD EPYC, Intel Xeon)."]}